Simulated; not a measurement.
{"formula": "ErVO4", "space_group": "I4_1/amd", "property": "relaxed structure and ground state", "method": {"name": "optB86b-vdW", "program": "VASP 6.6.1", "in_general": "The crystal is relaxed with density functional theory in VASP, a plane-wave PAW code, using optB86b-vdW, a nonlocal van der Waals functional, with spin. DFT starts from a learned potential's guess (PET-MAD or PET-OMat) where that lies near the starting structure, and from the starting structure too where the guess goes far. A few collinear magnetic orders are tried wherever a moment survives, and the relaxation keeps the starting symmetry unless such an order lowers it. All this is at 0 K, for perfectly ordered crystals, without zero-point energy, spin–orbit coupling or a Hubbard U. VASP gives the energies, forces and stresses, and our own optimiser moves the atoms and the cell, with the stress corrected for the finite cutoff.", "caveats": ["Holding 4f in the core can leave false steps in formation energy against La and Lu, which keep it in the valence. We haven't measured them in optB86b-vdW. A frozen 4f shell overstates the lanthanides' contraction. In our r²SCAN tests against measured cells, insulators' volumes were typically 2% too large with Pr or Nd and 1 to 2% too small with Dy to Tm, against 0.5% too large with Y, La or Lu.", "Our PAW files hold the 4f electrons of Er in the core, as those of a trivalent ion, so its 4f moments and levels are left out unless a method treats that shell by name."]}, "notes": ["Er is calculated as trivalent, with its 4f electrons held in the core, so their moment and levels are left out.", "Holding 4f in the core can leave false steps in formation energy against La and Lu, which keep it in the valence. We haven't measured them in optB86b-vdW. A frozen 4f shell overstates the lanthanides' contraction. In our r²SCAN tests against measured cells, insulators' volumes were typically 2% too large with Pr or Nd and 1 to 2% too small with Dy to Tm, against 0.5% too large with Y, La or Lu."], "structure": {"origin_choice": 2, "cell": {"a": 7.079, "c": 6.245}, "sites": [["Er", "4a", 0, 0.75, 0.125], ["V", "4b", 0, 0.25, 0.375], ["O", "16h", 0, 0.064, 0.1994]], "relaxed_in": "optB86b-vdW", "starting_structure": "a measured one from the Crystallography Open Database", "before_relaxation": {"space_group": "I4_1/amd", "origin_choice": 2, "cell": {"a": 7.098, "c": 6.272}, "sites": [["Er", "4a", 0, 0.75, 0.125], ["V", "4b", 0, 0.25, 0.375], ["O", "16h", 0, 0.063, 0.2]]}}, "values": {"volume_Å3_per_atom": 13.04, "density_g_per_cm3": 5.99, "formation_energy_eV_per_atom": -3.217, "band_gap_eV": 2.89, "least_direct_gap_eV": 2.89, "magnetic_order_without_4f_moments": "none"}, "measured": ["Measured at an unlisted temperature: a = 7.098 Å and c = 6.272 Å (Baglio and Sovers, Journal of Solid State Chemistry 3, 458, 1971; COD 1527109). The relaxed volume is 1.0% smaller. In the measured cell, the relaxed fractional coordinates put every atom within 0.01 Å of its measured place."], "notes_on_the_results": {"notes": ["Relaxed ErVO₄: space group I4_1/amd, 12 atoms in the primitive cell, 13.04 Å³ per atom, 5.99 g/cm³", "Neighbours: Er has 8 O (4 at 2.27 and 4 at 2.42 Å) [distorted ErO₈ triangular dodecahedron]. V has 4 O at 1.71 Å [VO₄ tetrahedron, angles 100 to 114°]. O has 1 V at 1.71 Å and 2 Er at 2.27 and 2.42 Å. The shortest Er–V distance is 3.12 Å, Er–Er 3.87 Å and V–V 3.87 Å.", "Formation energy: −3.217 eV per atom, from hcp Er (space group P6_3/mmc), bcc V (space group Im-3m) and O₂ molecules.", "Magnetism: no moments survive from a start with parallel spins. Er's 4f moment is left out, since its 4f electrons are held in the core.", "Band gap (optB86b-vdW): 2.89 eV, direct, at Γ."]}, "run_times": {"this_calculation": ["The learned potential PET-OMat, first guess at the structure, which DFT may not use (12 atoms): 9 s on 4 vCPUs (AMD EPYC).", "VASP, optB86b-vdW single point, 2 runs (12 atoms): 51 s (3×3×3 k-mesh, spin-polarised, light settings) and 80 s (5×5×5 k-mesh) on 16 vCPUs.", "The learned potential PET-OMat, finite-difference Hessian to precondition DFT's relaxation (12 atoms): 12 s on 4 vCPUs (AMD EPYC).", "VASP, optB86b-vdW relaxation (12 atoms, 3×3×3 k-mesh, 3 steps): 85 s on 16 vCPUs (Intel Xeon).", "VASP, optB86b-vdW single point with band energies (12 atoms, 4×4×4 k-mesh, bands at 79 k-points): 2.5 min on 16 vCPUs (AMD EPYC).", "Together these used 1.7 vCPU-hours."]}}